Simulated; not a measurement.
{"formula": "VCoB", "space_group": "Cmcm", "property": "plasma frequency and Fermi velocity", "method": {"name": "r²SCAN", "program": "The DFT code and BoltzTraP2 26.3.1", "known_error": "In our tests on 28 metals, its plasma frequencies missed the measured ones by 13% in the median and were mostly too high, most of all in the magnets Fe and FeSn, at 1.7 and 2.6 times the measured."}, "notes": ["BoltzTraP2 interpolated the bands from 585 irreducible k-points. The sums over the Fermi surface are at 300 K, without spin–orbit coupling. The plasma frequency is Drude's, unscreened. All electrons are taken to have one mean free path λ, which isn't calculated. Correlations that make electrons heavier are left out.", "These are the figures of the magnetic order that is given, and can change much with that order.", "The remaining notes are on the crystal's structure and ground state.", "r²SCAN puts the magnetic metals Cr, Fe and Co too low in energy beside many of their compounds, so one that has been made can seem unstable, most of all where that element is among its competing phases.", "r²SCAN can give a metal moments that are too large, or that the real one lacks, and can choose the wrong order."], "structure": {"cell": {"a": 3.005, "b": 13.211, "c": 2.923}, "sites": [["V", "4c", 0, 0.0897, 0.25], ["Co", "4c", 0, 0.2979, 0.25], ["B", "4c", 0, 0.4646, 0.25]], "relaxed_in": "r²SCAN", "starting_structure": "a calculated one from the Alexandria database"}, "values": {"plasma_frequency_eV": 4.29, "rms_fermi_velocity_1e5_m_per_s": 3.28, "resistivity_times_mean_free_path_1e-16_ohm_m2": 9.74, "lowest_plasma_frequency_eV": 3.59, "highest_plasma_frequency_eV": 4.64, "resistivity_times_mean_free_path_along_best_axis_1e-16_ohm_m2": 8.38, "resistivity_times_mean_free_path_along_worst_axis_1e-16_ohm_m2": 12.7, "spin_polarisation_of_current_percent": -1}, "ground_state": {"method": "r²SCAN", "program": "dft", "energy_above_hull_meV_per_atom": 75, "magnetic_order": "ferromagnetic"}, "notes_on_the_results": {"notes": ["The plasma frequency is 4.64 eV along c, 4.56 along a and 3.59 along b, with a root mean square of 4.29.", "The resistivity times λ is 8.38 × 10⁻¹⁶ Ω m² along c, 9.07 along a and 12.7 along b, with a harmonic mean of 9.74.", "The mean plasma frequency is 3.01 eV for the majority spin and 3.05 eV for the minority spin, which add in squares. In these sums the two spins have 0.27 and 0.36 states per eV and atom, with root-mean-square velocities of 3.54 and 3.08 × 10⁵ m/s. With one relaxation time, the current's spin polarisation is 1%, in favour of the minority spin."]}, "run_times": {"this_property": ["r²SCAN single point with band energies, 3 runs (6 atoms, 1,408 k-points, spin-polarised): from 6 s (bands at 216 k-points) to 25 s (bands at 585 k-points) on 16 vCPUs, summing to 45 s.", "BoltzTraP2, band interpolation and Boltzmann transport, 2 runs (6 atoms, 10 bands): 4 s (216 irreducible k-points) and 5 s (585 irreducible k-points) on 4 vCPUs (AMD EPYC).", "Together these used 13 vCPU-minutes."]}}